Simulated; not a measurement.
{"subject": "A step of wet etching: the Ge–Si bond of Ge(SiH₃)(OH)₂–SiH₃, attacked in water by HO₂⁻, as an oxidant, with 1 further water molecule", "context": "The cluster is a free molecule that stands for one site of SiGe, with no lattice to hold it. The etchant is met in the SC-1 clean. Clusters and etchants are crossed systematically, so this needn't be a workable etch, and one step's rate isn't a film's etch rate.", "cluster_smiles": "[OH][Ge:1]([OH])([SiH3])[SiH3:2]", "etchant_smiles": "[O-:3][OH:4]", "numbered_atoms": "1 is the centre, 2 leaves it, and 3 or an atom like it attacks, and parts from 4. Protons on N, O, S and halogens are free to move, so the names are of the starting forms.", "total_charge": -1, "method": {"search": "A learned potential (OrbMol-v2), with a correction for the solvent that we fitted to DFT, searched at random for the complexes, intermediates and saddles, with protons passing directly or by way of the other molecules. It kept only paths on which the named etchant breaks the named bond, though a water may bind the centre too, and which leave the cluster's other bonds whole. So an attack by another of the molecules, on another bond or on a capping group may be faster. Most of that search ran on a quicker network that we taught to copy the potential, which then refined the lowest. A further search sought only a 1,2-shift, in which the oxidant's O binds one end of the bond, and the other end moves on to it as the oxidant splits. All structures are closed shells, so no path by way of radicals, or of the solid's own electrons and holes, was searched.", "structures_and_vibrations": "B3LYP-D4 in PySCF, in a C-PCM continuum of water with SMD's radii (but at least 2 Å for metals), then converged the lowest candidates, followed each saddle downhill to both its ends by relaxations in short steps, and gave the vibrations, by differences of its forces. Its basis is def2-SVP on H to F, and def2-TZVP on heavier atoms without the main groups' f functions, with diffuse functions on N, chalcogens and halogens. Every structure, vibration and energy here is from DFT or beyond. ", "energies": "Final energies are single points by PySCF, in the def2-TZVPD basis with density fitting, in SMD's continuum of water at 25 °C, with SMD18's radii for Br and I and at least 2 Å for each metal. Elements past Kr have def2's scalar-relativistic core potentials, and there is no other relativity, no spin–orbit coupling and no counterpoise correction. The second continuum is C-PCM, with 1.2 times the van der Waals radii (1.32 Å for H, and at least 2.4 Å for metals) and no surface tensions. The values in a vacuum are on the same structures. There most ions with two or more negative charges don't bind their last electrons, which only the basis holds in. CCSD(T) is a composite estimate of its basis limit in a vacuum, with ωB97M-V's solvation energy added: Hartree–Fock in quadruple zeta, MP2's correlation extrapolated from triple and quadruple zeta (both by PySCF), and Psi4's DLPNO-CCSD(T) less its local MP2 in triple zeta, with its normal cut-offs, but for a tight one on pairs and looser ones on triples. The bases are jun-cc-pV(n+d)Z for H, B to F and Al to Cl, cc-pwCVnZ for the d block, and aug-cc-pwCVnZ less its highest diffuse shell for the heavier p block, with core potentials from Cu on. The d block's outer cores and the heavier p block's d shells are correlated, and other cores are frozen. On 14 small reactions of ours, the local approximation was 0.014 eV (0.6% of their mean size) from canonical CCSD(T) on average, and at most 0.04 eV (3%), and bound every complex a little too weakly.", "charges_and_bond_orders": "Charges, Wiberg's bond orders (both in intrinsic atomic orbitals) and frontier levels are ωB97M-V's in SMD. Atoms are numbered by their lines in that point's own structure, and angles are in degrees.", "free_energies": "A free energy adds to each method's energy the zero-point and thermal terms of a rigid rotor and harmonic oscillator, with Grimme's free-rotor entropy for soft modes, at 1 mol/L. Each state is the lowest arrangement that was found for it, with no symmetry number or entropy of conformers, so values are for one bond. Changes of conformer and of hydrogen bonds, the moves of protons away from an intermediate's centre or within the reactants' and products' complexes, and a metal's uptake of water are all taken to be fast.", "barriers_and_rates": "The barrier is the largest rise in free energy along the path, from the separate reactants, their complex, or any intermediate that is reached before that rise's top. B3LYP-D4, with estimated thermal terms, judges which minima off the path are so reached. But where such a minimum seemed deep enough to raise the barrier, and its way in lay within about 30 kJ/mol of that top, ωB97M-V at 25 °C settles it for all methods. Every method's barrier is along the path that is lowest by ωB97M-V, which needn't be its own lowest. Rates are Eyring's, with no tunnelling or recrossing. The continuum is that of pure water at 25 °C at every temperature, which is a rough stand-in for a hot or concentrated bath, and its own entropy is counted in the energy. Bringing molecules together costs a gas's entropy here, so a barrier from the separate reactants probably grows too fast with temperature, by roughly 15 kJ/mol in 100 K, and these rates give no reliable activation energy."}, "known_errors": "These calculations missed their check against measurements, in every method. On 31 measured rates of molecules in water, ωB97M-V's barriers are 13 kJ/mol (17%) off on average, which is over a hundredfold in rate. It orders 49 of 53 clearly different pairs of molecules' rates rightly, but its differences are about as far off as the measured ones are large. Against 19 etch rates of Si, Ge and their compounds, each taken as one site's barrier, it's 27 kJ/mol (30%) off, and orders only 16 of 21 clear pairs rightly, so it doesn't predict selectivities. Its 22 activation energies are 30 kJ/mol (51%) too low on average. No molecule tested an oxidation, fluoride's attack on Si, or any bond of Si or Ge but Si–O, and nothing tested HfO₂, ZrO₂, a low-k film or any III–V compound but AlN. For bonds of Ge, ωB97M-V rightly makes SiGe slower than Si in TMAH, but with a barrier 40 kJ/mol (46%) too high. That of Ge in H₂O₂ is 57 (83%) too high, which wrongly makes it slower than Si there, though it really etches far faster. The continuum alone hydrates a small ion too weakly, so with few waters the separate reactants lie too high, by tens of kJ/mol where there are none, and the levels above them are too low. The barrier can still be much higher, with so little water to carry a proton or hydrate the group that leaves. In our oxidations by peroxides, ωB97M-V is on average 14 kJ/mol (about 12% of the barrier) above CCSD(T) at 100 highest saddles whose O–O is over 1.7 Å, by up to 49, but on average level with it at 292 shorter ones. So a barrier with a long O–O is probably too high, and its choice between two mechanisms with unlike O–O lengths is unreliable. The products' complex is the lowest oxidised form that was found, which may lie further steps beyond the last saddle. In our own tests, three new searches in place of the one, with an earlier and less thorough way of following them up, moved 102 barriers by 4 kJ/mol (6%) on average, 13 of them by over 10, and by at most 26. Converging and vibrating the structures again in a triple-zeta basis on every atom moved 21 smaller cases' barriers by 1.2 kJ/mol (1.4%) on average, and by at most 4. The forces leave out the grid's response. Adding it, on a finer grid, moved 34 structures' free energies by 0.3 kJ/mol on average (0.4% of a typical barrier), and by at most 3.", "separate_reactants": {"about": "The zero of every level is the cluster alone at 1 mol/L, and the etchant together with its waters at 1 mol/L, each in the continuum.", "cluster": {"centre": "Ge2", "centre's_charge": 0.85, "centre's_neighbours": [{"atoms": "Ge2–Si5", "group": "SiH₃, which leaves", "length_ang": 2.409, "bond_order": 0.93, "charge": 0.41}, {"atoms": "Ge2–O1", "group": "OH", "length_ang": 1.83, "bond_order": 0.74, "charge": -0.89, "hydrogen_bonds_accepted": 0, "angle_from_the_leaving_atom": 109}, {"atoms": "Ge2–O3", "group": "OH", "length_ang": 1.83, "bond_order": 0.74, "charge": -0.89, "hydrogen_bonds_accepted": 0, "angle_from_the_leaving_atom": 110}, {"atoms": "Ge2–Si4", "group": "SiH₃", "length_ang": 2.398, "bond_order": 0.96, "charge": 0.44, "angle_from_the_leaving_atom": 123}], "highest_filled_eV": -9.511, "lowest_empty_eV": 0.824}, "etchant_with_its_waters": {"molecules": "HO₂⁻ + H₂O", "highest_filled_eV": -8.452}}, "mechanism": "oxidation in several steps", "lowest_path_found": [{"point": "the reactants' complex", "molecules": "GeSi₂H₈O₂ + HO₂⁻ + H₂O", "free_energy_at_25_C_kJ_per_mol": {"ωB97M-V": 6.5, "PBE0-D3(BJ)": 2.0, "r²SCAN-D4": -4.0, "LC-ωPBE-D3(BJ)": 8.6, "CCSD(T)": 6.7, "ωB97M-V in C-PCM": -7.0}, "energy_without_thermal_terms_by_ωB97M-V_kJ_per_mol": -48.7, "centre": "Ge2", "centre's_charge": 0.85, "centre's_neighbours": [{"atoms": "Ge2–Si5", "group": "SiH₃, which leaves", "length_ang": 2.411, "bond_order": 0.92, "charge": 0.38}, {"atoms": "Ge2–O1", "group": "OH", "length_ang": 1.808, "bond_order": 0.79, "charge": -0.94, "hydrogen_bonds_accepted": 0, "angle_from_the_leaving_atom": 110}, {"atoms": "Ge2–O3", "group": "OH", "length_ang": 1.827, "bond_order": 0.75, "charge": -0.92, "hydrogen_bonds_accepted": 0, "angle_from_the_leaving_atom": 108}, {"atoms": "Ge2–Si4", "group": "SiH₃", "length_ang": 2.399, "bond_order": 0.96, "charge": 0.42, "angle_from_the_leaving_atom": 119}]}, {"point": "saddle 1", "what": "Between the two ends of its descents, Si5–O6 forms.", "unstable_mode_per_cm": "98i", "that_mode_mostly_changes": ["Si5–O6"], "free_energy_at_25_C_kJ_per_mol": {"ωB97M-V": 13.4, "PBE0-D3(BJ)": 13.9, "r²SCAN-D4": 7.8, "LC-ωPBE-D3(BJ)": 18.8, "CCSD(T)": 15.6, "ωB97M-V in C-PCM": -2.7}, "energy_without_thermal_terms_by_ωB97M-V_kJ_per_mol": -44.4, "centre": "Ge2", "centre's_charge": 0.83, "centre's_neighbours": [{"atoms": "Ge2–Si5", "group": "SiH₃(O), which leaves", "length_ang": 2.399, "bond_order": 0.93, "charge": 0.47}, {"atoms": "Ge2–O1", "group": "OH", "length_ang": 1.841, "bond_order": 0.73, "charge": -0.89, "hydrogen_bonds_accepted": 0, "angle_from_the_leaving_atom": 106}, {"atoms": "Ge2–O3", "group": "OH", "length_ang": 1.827, "bond_order": 0.75, "charge": -0.92, "hydrogen_bonds_accepted": 0, "angle_from_the_leaving_atom": 106}, {"atoms": "Ge2–Si4", "group": "SiH₃", "length_ang": 2.406, "bond_order": 0.94, "charge": 0.4, "angle_from_the_leaving_atom": 124}], "other_changing_bonds": [{"atoms": "Si5–O6", "length_ang": 2.341, "bond_order": 0.17}], "other_imaginary_modes_counted_as_real_per_cm": ["38i"]}, {"point": "intermediate 1", "what": "an intermediate with the bond whole", "molecules": "GeSi₂H₉O₄⁻ + H₂O", "free_energy_at_25_C_kJ_per_mol": {"ωB97M-V": -20.9, "PBE0-D3(BJ)": -15.8, "r²SCAN-D4": -20.7, "LC-ωPBE-D3(BJ)": -2.5, "CCSD(T)": -20.8, "ωB97M-V in C-PCM": -39.1}, "energy_without_thermal_terms_by_ωB97M-V_kJ_per_mol": -72.8, "centre": "Ge2", "centre's_charge": 0.6, "centre's_neighbours": [{"atoms": "Ge2–Si5", "group": "SiH₃(O), which leaves", "length_ang": 2.719, "bond_order": 0.55, "charge": 0.78}, {"atoms": "Ge2–O1", "group": "OH", "length_ang": 1.909, "bond_order": 0.65, "charge": -0.87, "hydrogen_bonds_accepted": 1, "angle_from_the_leaving_atom": 111}, {"atoms": "Ge2–O3", "group": "OH", "length_ang": 1.893, "bond_order": 0.69, "charge": -0.93, "hydrogen_bonds_accepted": 0, "angle_from_the_leaving_atom": 113}, {"atoms": "Ge2–Si4", "group": "SiH₃", "length_ang": 2.451, "bond_order": 0.95, "charge": 0.33, "angle_from_the_leaving_atom": 136}]}, {"point": "held point 1", "what": "No lower saddle was found for this part, in which Ge2–Si5 breaks. In its place this is the structure relaxed with Ge2–Si5 held apart, from which DFT falls to the bonded side when it's let go.", "force_left_on_that_bond_eV_per_ang": 0.12, "free_energy_at_25_C_kJ_per_mol": {"ωB97M-V": -11.3, "PBE0-D3(BJ)": 6.3, "r²SCAN-D4": -0.3, "LC-ωPBE-D3(BJ)": 19.9, "CCSD(T)": -9.9, "ωB97M-V in C-PCM": -26.8}, "energy_without_thermal_terms_by_ωB97M-V_kJ_per_mol": -62.1, "centre": "Ge2", "centre's_charge": 0.35, "centre's_neighbours": [{"atoms": "Ge2–Si5", "group": "SiH₃(O), which leaves", "length_ang": 3.906, "bond_order": 0.05, "charge": 0.99}, {"atoms": "Ge2–O1", "group": "OH", "length_ang": 1.926, "bond_order": 0.69, "charge": -0.94, "hydrogen_bonds_accepted": 0, "angle_from_the_leaving_atom": 163}, {"atoms": "Ge2–O3", "group": "OH", "length_ang": 1.95, "bond_order": 0.64, "charge": -0.88, "hydrogen_bonds_accepted": 1, "angle_from_the_leaving_atom": 101}, {"atoms": "Ge2–Si4", "group": "SiH₃", "length_ang": 2.495, "bond_order": 0.96, "charge": 0.28, "angle_from_the_leaving_atom": 87}]}, {"point": "intermediate 2", "what": "an intermediate with the bond broken and nothing in its place", "molecules": "GeSiH₅O₂⁻ + SiH₄O₂ + H₂O", "free_energy_at_25_C_kJ_per_mol": {"ωB97M-V": -31.5, "PBE0-D3(BJ)": -15.3, "r²SCAN-D4": -26.4, "LC-ωPBE-D3(BJ)": 3.0, "CCSD(T)": -31.2, "ωB97M-V in C-PCM": -56.2}, "energy_without_thermal_terms_by_ωB97M-V_kJ_per_mol": -89.6, "centre": "Ge2", "centre's_charge": 0.36, "centre's_neighbours": [{"atoms": "Ge2–Si5", "group": "SiH₃(O), which leaves", "length_ang": 5.857, "bond_order": 0, "charge": 1.02}, {"atoms": "Ge2–O1", "group": "OH", "length_ang": 1.939, "bond_order": 0.66, "charge": -0.88, "hydrogen_bonds_accepted": 1, "angle_from_the_leaving_atom": 79}, {"atoms": "Ge2–O3", "group": "OH", "length_ang": 1.957, "bond_order": 0.62, "charge": -0.84, "hydrogen_bonds_accepted": 1, "angle_from_the_leaving_atom": 21}, {"atoms": "Ge2–Si4", "group": "SiH₃", "length_ang": 2.498, "bond_order": 0.97, "charge": 0.29, "angle_from_the_leaving_atom": 79}]}, {"point": "saddle 2", "what": "Between the two ends of its descents, Ge2–O7 forms and O6–O7 breaks.", "unstable_mode_per_cm": "289i", "that_mode_mostly_changes": ["O6–O7", "Ge2–O7"], "free_energy_at_25_C_kJ_per_mol": {"ωB97M-V": 6.7, "PBE0-D3(BJ)": 15.4, "r²SCAN-D4": -10.5, "LC-ωPBE-D3(BJ)": 47.5, "CCSD(T)": 1.3, "ωB97M-V in C-PCM": -12.0}, "energy_without_thermal_terms_by_ωB97M-V_kJ_per_mol": -38.6, "centre": "Ge2", "centre's_charge": 0.4, "centre's_neighbours": [{"atoms": "Ge2–Si5", "group": "SiH₃(O), which leaves", "length_ang": 4.781, "bond_order": 0, "charge": 1.02}, {"atoms": "Ge2–O1", "group": "OH", "length_ang": 1.934, "bond_order": 0.64, "charge": -0.87, "hydrogen_bonds_accepted": 1, "angle_from_the_leaving_atom": 67}, {"atoms": "Ge2–O3", "group": "OH", "length_ang": 1.917, "bond_order": 0.68, "charge": -0.94, "hydrogen_bonds_accepted": 0, "angle_from_the_leaving_atom": 89}, {"atoms": "Ge2–Si4", "group": "SiH₃", "length_ang": 2.491, "bond_order": 0.94, "charge": 0.29, "angle_from_the_leaving_atom": 160}, {"atoms": "Ge2–O7", "group": "OH(O)", "length_ang": 2.745, "bond_order": 0.12, "charge": -0.41, "hydrogen_bonds_accepted": 0, "angle_from_the_leaving_atom": 24}], "other_changing_bonds": [{"atoms": "O6–O7", "length_ang": 1.567, "bond_order": 0.9}], "other_imaginary_modes_counted_as_real_per_cm": ["22i"]}, {"point": "the products' complex", "molecules": "GeSiH₆O₃ + SiH₃O⁻ + H₂O", "free_energy_at_25_C_kJ_per_mol": {"ωB97M-V": -462.1, "PBE0-D3(BJ)": -447.8, "r²SCAN-D4": -465.2, "LC-ωPBE-D3(BJ)": -454.6, "CCSD(T)": -470.7, "ωB97M-V in C-PCM": -478.5}, "energy_without_thermal_terms_by_ωB97M-V_kJ_per_mol": -525.1, "centre": "Ge2", "centre's_charge": 1.34, "centre's_neighbours": [{"atoms": "Ge2–Si5", "group": "SiH₃(O), which leaves", "length_ang": 4.434, "bond_order": 0, "charge": 1.0}, {"atoms": "Ge2–O1", "group": "OH", "length_ang": 1.803, "bond_order": 0.76, "charge": -0.88, "hydrogen_bonds_accepted": 0}, {"atoms": "Ge2–O3", "group": "OH", "length_ang": 1.799, "bond_order": 0.75, "charge": -0.92, "hydrogen_bonds_accepted": 0}, {"atoms": "Ge2–Si4", "group": "SiH₃", "length_ang": 2.398, "bond_order": 0.89, "charge": 0.37}, {"atoms": "Ge2–O8", "group": "OH", "length_ang": 1.79, "bond_order": 0.77, "charge": -0.94, "hydrogen_bonds_accepted": 0}]}], "barrier": {"at_25_C_kJ_per_mol": {"ωB97M-V": 38.1, "PBE0-D3(BJ)": 31.2, "r²SCAN-D4": 20.4, "LC-ωPBE-D3(BJ)": 49.9, "CCSD(T)": 32.5, "ωB97M-V in C-PCM": 44.2}, "range_over_the_methods_kJ_per_mol": 29.5, "that_range_as_percent_of_ωB97M-V's_barrier": 77, "by_ωB97M-V_it_runs": "from intermediate 2 to saddle 2", "its_parts_by_ωB97M-V_kJ_per_mol": {"energy_in_a_vacuum": 62.0, "the_continuum": -10.9, "zero_point_energy": -8.6, "thermal_enthalpy": 2.9, "minus_T_times_entropy": -7.1}, "the_same_rise_by_the_structures'_B3LYP-D4_kJ_per_mol": 33.4}, "rates": [{"celsius": 25, "barrier_by_ωB97M-V_kJ_per_mol": 38.1, "log10_of_the_rate_per_second_with_1_mol_per_L_of_etchant": {"ωB97M-V": 6.1, "PBE0-D3(BJ)": 7.3, "r²SCAN-D4": 9.2, "LC-ωPBE-D3(BJ)": 4.0, "CCSD(T)": 7.1, "ωB97M-V in C-PCM": 5.1}}, {"celsius": 80, "barrier_by_ωB97M-V_kJ_per_mol": 37.1, "log10_of_the_rate_per_second_with_1_mol_per_L_of_etchant": {"ωB97M-V": 7.4, "PBE0-D3(BJ)": 8.2, "r²SCAN-D4": 9.8, "LC-ωPBE-D3(BJ)": 4.7, "CCSD(T)": 8.2, "ωB97M-V in C-PCM": 6.5}}], "another_path": {"mechanism": "oxidation in several steps", "points": ["the reactants' complex", "saddle 1", "intermediate 1", {"point": "saddle 3", "what": "Between the two ends of its descents, Ge2–O7 forms, Ge2–Si5 breaks and O6–O7 breaks.", "unstable_mode_per_cm": "171i", "that_mode_mostly_changes": ["Ge2–Si5", "Si5–O7"], "free_energy_at_25_C_kJ_per_mol": {"ωB97M-V": 8.6, "PBE0-D3(BJ)": 8.2, "r²SCAN-D4": -7.8, "LC-ωPBE-D3(BJ)": 28.1, "CCSD(T)": 7.4, "ωB97M-V in C-PCM": -11.2}, "energy_without_thermal_terms_by_ωB97M-V_kJ_per_mol": -49.3, "centre": "Ge2", "centre's_charge": 0.71, "centre's_neighbours": [{"atoms": "Ge2–Si5", "group": "SiH₃(O), which leaves", "length_ang": 2.565, "bond_order": 0.65, "charge": 0.68}, {"atoms": "Ge2–O1", "group": "OH", "length_ang": 1.87, "bond_order": 0.69, "charge": -0.92, "hydrogen_bonds_accepted": 0, "angle_from_the_leaving_atom": 118}, {"atoms": "Ge2–O3", "group": "OH", "length_ang": 1.859, "bond_order": 0.72, "charge": -0.93, "hydrogen_bonds_accepted": 0, "angle_from_the_leaving_atom": 118}, {"atoms": "Ge2–Si4", "group": "SiH₃", "length_ang": 2.431, "bond_order": 0.94, "charge": 0.36, "angle_from_the_leaving_atom": 117}, {"atoms": "Ge2–O7", "group": "O(O)(Si)", "length_ang": 2.746, "bond_order": 0.1, "charge": -0.55, "hydrogen_bonds_accepted": 1, "angle_from_the_leaving_atom": 39}], "other_changing_bonds": [{"atoms": "Si5–O7", "length_ang": 1.798, "bond_order": 0.5}, {"atoms": "O6–O7", "length_ang": 1.5, "bond_order": 0.93}]}, "the products' complex"], "barrier_at_25_C_kJ_per_mol": {"ωB97M-V": 40.1, "PBE0-D3(BJ)": 24.0, "r²SCAN-D4": 18.6, "LC-ωPBE-D3(BJ)": 30.6, "CCSD(T)": 38.5, "ωB97M-V in C-PCM": 45.0}}, "a_third_path": {"mechanism": "oxidation in several steps", "points": ["the reactants' complex", {"point": "held point 2", "what": "No lower saddle was found for this part, in which Ge2–O6 forms. In its place this is the structure relaxed with Si5–O6 held apart, from which DFT falls to this part's other end when it's let go. But that descent doesn't close the held bond, and stops with those atoms still 3.04 Å apart.", "force_left_on_that_bond_eV_per_ang": 0.12, "free_energy_at_25_C_kJ_per_mol": {"ωB97M-V": 6.8, "PBE0-D3(BJ)": 10.3, "r²SCAN-D4": 2.1, "LC-ωPBE-D3(BJ)": 13.9, "CCSD(T)": 12.4, "ωB97M-V in C-PCM": -7.9}, "energy_without_thermal_terms_by_ωB97M-V_kJ_per_mol": -49.1, "centre": "Ge2", "centre's_charge": 0.86, "centre's_neighbours": [{"atoms": "Ge2–Si5", "group": "SiH₃, which leaves", "length_ang": 2.403, "bond_order": 0.94, "charge": 0.4}, {"atoms": "Ge2–O1", "group": "OH", "length_ang": 1.87, "bond_order": 0.66, "charge": -0.92, "hydrogen_bonds_accepted": 0, "angle_from_the_leaving_atom": 99}, {"atoms": "Ge2–O3", "group": "OH", "length_ang": 1.83, "bond_order": 0.72, "charge": -0.92, "hydrogen_bonds_accepted": 0, "angle_from_the_leaving_atom": 113}, {"atoms": "Ge2–Si4", "group": "SiH₃", "length_ang": 2.386, "bond_order": 0.93, "charge": 0.41, "angle_from_the_leaving_atom": 124}], "other_changing_bonds": [{"atoms": "Si5–O6", "length_ang": 3.366, "bond_order": 0}], "other_imaginary_modes_counted_as_real_per_cm": ["4i"]}, {"point": "intermediate 3", "what": "an adduct", "molecules": "GeSi₂H₉O₄⁻ + H₂O", "free_energy_at_25_C_kJ_per_mol": {"ωB97M-V": 3.8, "PBE0-D3(BJ)": 8.0, "r²SCAN-D4": -0.9, "LC-ωPBE-D3(BJ)": 11.2, "CCSD(T)": 10.1, "ωB97M-V in C-PCM": -11.5}, "energy_without_thermal_terms_by_ωB97M-V_kJ_per_mol": -53.0, "centre": "Ge2", "centre's_charge": 0.87, "centre's_neighbours": [{"atoms": "Ge2–Si5", "group": "SiH₃, which leaves", "length_ang": 2.391, "bond_order": 0.93, "charge": 0.4}, {"atoms": "Ge2–O1", "group": "OH", "length_ang": 1.888, "bond_order": 0.63, "charge": -0.94, "hydrogen_bonds_accepted": 0, "angle_from_the_leaving_atom": 98}, {"atoms": "Ge2–O3", "group": "OH", "length_ang": 1.835, "bond_order": 0.71, "charge": -0.92, "hydrogen_bonds_accepted": 0, "angle_from_the_leaving_atom": 115}, {"atoms": "Ge2–Si4", "group": "SiH₃", "length_ang": 2.39, "bond_order": 0.93, "charge": 0.39, "angle_from_the_leaving_atom": 124}, {"atoms": "Ge2–O6", "group": "O(O)", "length_ang": 2.362, "bond_order": 0.23, "charge": -0.58, "hydrogen_bonds_accepted": 1, "angle_from_the_leaving_atom": 80}]}, {"point": "saddle 4", "what": "Between the two ends of its descents, Si5–O6 forms and Ge2–O6 breaks.", "unstable_mode_per_cm": "71i", "that_mode_mostly_changes": ["Si5–O6"], "free_energy_at_25_C_kJ_per_mol": {"ωB97M-V": 15.9, "PBE0-D3(BJ)": 20.1, "r²SCAN-D4": 12.6, "LC-ωPBE-D3(BJ)": 23.9, "CCSD(T)": 22.8, "ωB97M-V in C-PCM": -0.3}, "energy_without_thermal_terms_by_ωB97M-V_kJ_per_mol": -48.8, "centre": "Ge2", "centre's_charge": 0.85, "centre's_neighbours": [{"atoms": "Ge2–Si5", "group": "SiH₃(O), which leaves", "length_ang": 2.376, "bond_order": 0.93, "charge": 0.46}, {"atoms": "Ge2–O1", "group": "OH", "length_ang": 1.836, "bond_order": 0.72, "charge": -0.92, "hydrogen_bonds_accepted": 0, "angle_from_the_leaving_atom": 111}, {"atoms": "Ge2–O3", "group": "OH", "length_ang": 1.848, "bond_order": 0.71, "charge": -0.91, "hydrogen_bonds_accepted": 0, "angle_from_the_leaving_atom": 107}, {"atoms": "Ge2–Si4", "group": "SiH₃", "length_ang": 2.408, "bond_order": 0.93, "charge": 0.39, "angle_from_the_leaving_atom": 123}, {"atoms": "Ge2–O6", "group": "O(O)(Si)", "length_ang": 2.779, "bond_order": 0.09, "charge": -0.6, "hydrogen_bonds_accepted": 1, "angle_from_the_leaving_atom": 55}], "other_changing_bonds": [{"atoms": "Si5–O6", "length_ang": 2.425, "bond_order": 0.13}]}, "intermediate 1", "held point 1", "intermediate 2", "saddle 2", "the products' complex"], "barrier_at_25_C_kJ_per_mol": {"ωB97M-V": 38.1, "PBE0-D3(BJ)": 31.2, "r²SCAN-D4": 20.4, "LC-ωPBE-D3(BJ)": 49.9, "CCSD(T)": 32.5, "ωB97M-V in C-PCM": 44.2}}, "ways_into_side_wells": [{"from": "intermediate 2", "to": "an intermediate with the bond broken and nothing in its place", "point": "saddle 5", "what": "Between the two ends of its descents, Si5–O8 forms, H10 moves from O7 to O3 and H17 moves from O8 to O7.", "unstable_mode_per_cm": "785i", "that_mode_mostly_changes": ["O7–H17", "O8–H17"], "free_energy_at_25_C_kJ_per_mol": {"ωB97M-V": 28.6, "PBE0-D3(BJ)": 36.3, "r²SCAN-D4": 18.4, "LC-ωPBE-D3(BJ)": 61.4, "CCSD(T)": 33.9, "ωB97M-V in C-PCM": 5.1}, "energy_without_thermal_terms_by_ωB97M-V_kJ_per_mol": -33.0, "centre": "Ge2", "centre's_charge": 0.41, "centre's_neighbours": [{"atoms": "Ge2–Si5", "group": "SiH₃(O)(O), which leaves", "length_ang": 4.104, "bond_order": 0, "charge": 1.0}, {"atoms": "Ge2–O1", "group": "OH", "length_ang": 1.902, "bond_order": 0.73, "charge": -0.84, "hydrogen_bonds_accepted": 1, "angle_from_the_leaving_atom": 67}, {"atoms": "Ge2–O3", "group": "OH₂", "length_ang": 2.138, "bond_order": 0.43, "charge": -0.71, "hydrogen_bonds_accepted": 0, "angle_from_the_leaving_atom": 78}, {"atoms": "Ge2–Si4", "group": "SiH₃", "length_ang": 2.509, "bond_order": 0.97, "charge": 0.31, "angle_from_the_leaving_atom": 157}], "other_changing_bonds": [{"atoms": "O3–H10", "length_ang": 1.054, "bond_order": 0.61}, {"atoms": "Si5–O8", "length_ang": 1.934, "bond_order": 0.38}, {"atoms": "O7–H10", "length_ang": 1.46, "bond_order": 0.23}, {"atoms": "O7–H17", "length_ang": 1.245, "bond_order": 0.39}, {"atoms": "O8–H17", "length_ang": 1.168, "bond_order": 0.46}]}], "net_reaction": {"about": "That bond's reaction with the neutral reagent, between separate molecules in the continuum with no explicit water, each at 1 mol/L but for water, which is pure. The path's own products may differ from these, as by taking up water. Against eight measured equilibria, ωB97M-V's net reactions are 28 kJ/mol (109%) too favourable for the four in which HF replaces a borate's OH, and 6 (47%) off on average for the rest.", "smiles": "OO + [OH][Ge]([OH])([SiH3])[SiH3] >> O + [OH][Ge]([OH])([SiH3])[O][SiH3]", "free_energy_at_25_C_kJ_per_mol": {"ωB97M-V": -456.6, "PBE0-D3(BJ)": -434.8, "r²SCAN-D4": -448.8, "LC-ωPBE-D3(BJ)": -449.6, "CCSD(T)": -465.3, "ωB97M-V in C-PCM": -457.1}, "energy_without_thermal_terms_by_ωB97M-V_kJ_per_mol": -472.5}, "other_saddles_or_held_points": {"about": "These are the structures' own B3LYP-D4 energies, with no thermal terms, above the reactants' complex. None is on the paths above.", "list": [{"between": ["an intermediate with the bond broken and nothing in its place", "an intermediate with the bond broken and nothing in its place"], "is_a_saddle": true, "energy_kJ_per_mol": -7.5, "changing_bonds_ang": ["O–H 1.23", "Si–O 2.06", "O–H 1.19"]}, {"between": ["the products' complex", "an intermediate with the bond broken and nothing in its place"], "is_a_saddle": true, "energy_kJ_per_mol": 11.0, "changing_bonds_ang": ["Ge–O 2.58", "O–O 1.61"]}, {"between": ["an intermediate with the bond whole", "an intermediate with the bond broken and nothing in its place"], "is_a_saddle": true, "energy_kJ_per_mol": 22.5, "changing_bonds_ang": ["Ge–Si 2.56", "Si–O 1.78"]}, {"between": ["the reactants' complex", "an adduct"], "is_a_saddle": true, "energy_kJ_per_mol": 28.7, "changing_bonds_ang": ["Ge–O 2.45", "O–H 1.24", "O–H 1.19"]}, {"between": ["the reactants' complex", "an intermediate with the bond whole"], "is_a_saddle": true, "energy_kJ_per_mol": 39.2, "changing_bonds_ang": ["Si–O 2.11", "O–H 1.24", "O–H 1.19"]}, {"between": ["the products' complex", "intermediate 3"], "is_a_saddle": true, "energy_kJ_per_mol": 55.3, "changing_bonds_ang": ["Ge–Si 2.52", "Ge–O 1.95", "Si–O 2.35", "O–O 1.64"]}]}, "starts_in_the_search": 16424, "series": ["Ge–SiH₃, with OH or SiH₃ on the centre, in which what changes is the number of SiH₃ groups on the centre", "Ge(SiH₃)–SiH₃, with H or OH on the centre, in which what changes is the number of OH groups on the centre", "Ge(SiH₃)–SiH₃, with OH or F on the centre, in which what changes is the number of F groups on the centre", "M(OH)₂ with two M′H₃ groups, one of which leaves, in which what changes is the elements M and M′", "Ge(SiH₃)(OH)₂–SiH₃ with each etchant"], "structures_ang": {"the separate cluster": ["O -0.869 -1.745 0.795", "Ge -0.064 -0.153 0.389", "O 0.074 0.758 1.970", "Si 2.197 -0.765 -0.128", "Si -1.464 1.079 -1.136", "H -1.830 -1.659 0.901", "H -0.764 1.171 2.234", "H 2.761 -1.532 1.010", "H 2.994 0.466 -0.354", "H 2.204 -1.599 -1.355", "H -0.835 2.392 -1.423", "H -1.609 0.303 -2.392", "H -2.795 1.282 -0.510"], "the reactants' complex": ["O -0.576 1.384 -0.795", "Ge -0.907 0.125 0.459", "O 0.197 0.477 1.872", "Si -3.124 0.546 1.272", "Si -0.355 -2.062 -0.392", "O 1.891 1.193 -1.530", "O 1.925 0.038 -2.433", "O 2.711 0.293 0.749", "H 0.392 1.312 -1.126", "H 1.139 0.406 1.574", "H -4.105 0.313 0.182", "H -3.426 -0.367 2.403", "H -3.226 1.955 1.734", "H -1.007 -3.095 0.456", "H 1.114 -2.273 -0.362", "H -0.849 -2.207 -1.785", "H 2.415 0.382 -3.197", "H 3.359 0.929 1.085", "H 2.429 0.652 -0.168"], "saddle 1": ["O 1.933 1.472 -0.986", "Ge 1.085 -0.143 -0.736", "O -0.261 -0.195 -1.970", "Si 2.613 -1.890 -1.368", "Si 0.023 0.011 1.410", "O -1.783 0.640 0.060", "O -1.764 2.081 -0.163", "O -3.938 0.235 1.513", "H 2.481 1.478 -1.786", "H -1.040 0.104 -1.428", "H 3.801 -1.870 -0.478", "H 3.054 -1.692 -2.773", "H 1.936 -3.207 -1.248", "H -0.958 -1.069 1.673", "H -0.268 1.384 1.906", "H 1.162 -0.384 2.327", "H -1.340 2.419 0.649", "H -3.632 0.241 2.432", "H -3.104 0.385 0.967"], "intermediate 1": ["O -0.042 -1.286 -1.261", "Ge -0.523 -0.395 0.358", "O -1.149 -1.892 1.332", "Si -2.742 0.322 -0.396", "Si 1.632 0.802 1.505", "O 2.966 1.600 2.382", "O 4.215 1.420 1.652", "O -1.208 -0.746 -3.628", "H 0.922 -1.380 -1.317", "H -0.446 -2.212 1.917", "H -2.668 1.466 -1.351", "H -3.523 -0.757 -1.071", "H -3.567 0.790 0.757", "H 1.728 1.571 0.239", "H 0.700 1.216 2.585", "H 2.183 -0.577 1.479", "H 4.320 2.278 1.201", "H -0.772 -0.957 -2.760", "H -2.026 -1.264 -3.622"], "held point 1": ["O -1.543 -2.019 -2.890", "Ge -0.389 -1.261 -1.548", "O -1.044 -2.342 -0.063", "Si -2.007 0.579 -1.077", "Si 2.316 0.896 0.264", "O 3.299 1.908 1.214", "O 2.451 2.967 1.743", "O -1.352 -0.995 2.247", "H -1.030 -2.656 -3.409", "H -0.404 -3.052 0.096", "H -2.202 1.455 -2.278", "H -3.388 0.152 -0.676", "H -1.554 1.513 0.002", "H 1.278 0.279 1.117", "H 3.301 -0.085 -0.237", "H 1.700 1.688 -0.822", "H 2.462 2.772 2.699", "H -1.225 -1.495 1.394", "H -0.671 -0.306 2.222"], "intermediate 2": ["O 1.859 1.413 1.603", "Ge 2.314 1.465 -0.281", "O 1.470 -0.244 -0.722", "Si 0.230 2.736 -0.811", "Si -1.660 -2.837 -0.253", "O -1.498 -1.159 -0.144", "O -0.915 -0.722 -1.408", "O -0.419 0.080 2.234", "H 2.626 1.094 2.102", "H 0.421 0.551 1.997", "H 0.393 4.194 -0.500", "H -1.019 2.325 -0.095", "H -0.112 2.696 -2.269", "H -2.267 -3.195 1.049", "H -0.332 -3.464 -0.430", "H -2.550 -3.184 -1.383", "H 2.132 -0.914 -0.946", "H 0.066 -0.537 -1.138", "H -0.739 -0.299 1.394"], "saddle 2": ["O 0.077 0.921 -0.373", "Ge -0.928 -0.721 -0.553", "O 0.408 -1.702 -1.517", "Si -2.046 0.018 -2.653", "Si 1.986 -0.686 3.237", "O 0.696 -1.760 3.280", "O 0.031 -1.575 1.873", "O -0.406 3.217 -1.660", "H 0.391 1.007 0.540", "H -0.109 3.055 -2.567", "H -3.100 1.053 -2.416", "H -1.140 0.587 -3.702", "H -2.756 -1.124 -3.311", "H 1.503 0.705 3.073", "H 2.915 -1.027 2.134", "H 2.643 -0.870 4.553", "H 0.884 -2.266 -0.889", "H -0.834 -1.198 2.128", "H -0.216 2.366 -1.177"], "the products' complex": ["O -0.523 3.491 0.642", "Ge -0.333 1.763 0.161", "O -1.623 1.676 -1.091", "Si 1.831 1.159 -0.678", "Si 0.582 -2.513 0.893", "O -0.765 -1.645 0.763", "O -1.803 -1.026 -1.544", "O -0.853 0.809 1.584", "H 0.202 3.801 1.207", "H -1.769 0.726 -1.338", "H 1.728 -0.196 -1.269", "H 2.226 2.142 -1.716", "H 2.809 1.166 0.435", "H 1.024 -3.102 -0.411", "H 0.455 -3.668 1.840", "H 1.744 -1.707 1.391", "H -2.703 -1.383 -1.551", "H -1.409 -1.313 -0.653", "H -0.819 -0.180 1.335"], "saddle 3": ["O -2.345 0.378 -0.313", "Ge -0.801 -0.563 0.168", "O -0.509 -1.625 -1.329", "Si -1.790 -2.227 1.638", "Si 1.185 0.775 1.087", "O 1.593 2.806 -0.795", "O 0.804 1.569 -0.482", "O 1.165 0.155 -2.822", "H -2.096 1.236 -0.690", "H 0.085 -1.147 -1.946", "H -0.819 -3.307 1.965", "H -2.232 -1.616 2.923", "H -2.981 -2.864 1.008", "H 2.565 1.388 1.091", "H 0.430 1.485 2.163", "H 1.599 -0.531 1.755", "H 1.099 0.703 -2.005", "H 0.953 3.497 -0.550", "H 2.095 -0.113 -2.867"], "held point 2": ["O -1.819 -2.267 -0.901", "Ge -0.684 -0.934 -0.243", "O 0.700 -2.035 0.228", "Si -1.722 0.053 1.665", "Si -0.281 0.248 -2.296", "O 0.884 0.787 0.815", "O 1.878 0.032 1.579", "O 2.352 2.427 -0.582", "H -2.151 -2.836 -0.189", "H 1.318 -1.501 0.775", "H -3.070 -0.537 1.928", "H -1.919 1.509 1.452", "H -0.896 -0.183 2.877", "H -1.120 -0.313 -3.389", "H 1.149 0.120 -2.678", "H -0.611 1.687 -2.137", "H 1.522 0.054 2.484", "H 1.784 1.773 -0.055", "H 2.687 1.917 -1.333"], "intermediate 3": ["O -1.864 -2.237 -0.870", "Ge -0.671 -0.941 -0.191", "O 0.620 -2.150 0.297", "Si -1.781 0.027 1.691", "Si -0.227 0.223 -2.232", "O 0.913 0.642 0.559", "O 1.886 0.007 1.445", "O 2.350 2.563 -0.523", "H -2.193 -2.821 -0.170", "H 1.295 -1.649 0.800", "H -3.067 -0.650 2.023", "H -2.081 1.456 1.416", "H -0.900 -0.058 2.886", "H -1.129 -0.217 -3.332", "H 1.177 -0.031 -2.651", "H -0.412 1.684 -2.041", "H 1.513 0.161 2.330", "H 1.795 1.816 -0.136", "H 2.777 2.176 -1.300"], "saddle 4": ["O -0.903 -0.789 1.803", "Ge -0.699 0.626 0.650", "O -1.641 1.904 1.596", "Si 1.619 1.276 0.714", "Si -1.869 0.247 -1.382", "O 0.081 -1.192 -1.301", "O 1.248 -0.491 -1.831", "O 0.822 -2.709 0.667", "H 0.616 -2.132 -0.145", "H -1.203 2.141 2.428", "H 1.988 2.159 -0.421", "H 1.820 2.055 1.971", "H 2.518 0.099 0.763", "H -3.064 1.170 -1.370", "H -1.134 0.680 -2.599", "H -2.480 -1.103 -1.460", "H 0.864 0.062 -2.534", "H -0.311 -1.528 1.533", "H 1.727 -2.475 0.921"], "saddle 5": ["O 0.347 1.131 1.109", "Ge -1.389 0.697 0.464", "O -0.624 0.378 -1.506", "Si -2.001 3.023 -0.248", "Si 1.023 -2.580 0.999", "O 0.484 -2.510 -0.659", "O 1.089 -1.459 -1.496", "O 1.996 -0.956 0.602", "H 0.717 1.958 0.765", "H 0.064 -0.420 -1.541", "H -2.968 3.028 -1.389", "H -2.659 3.810 0.842", "H -0.824 3.836 -0.692", "H 0.110 -3.814 1.066", "H 2.319 -3.256 1.298", "H 0.424 -1.865 2.168", "H 1.743 -1.006 -0.538", "H -1.331 0.162 -2.137", "H 1.480 -0.157 0.893"]}, "run_times": ["search by a learned potential (OrbMol-v2) plus a model of solvation, 4 runs (6 to 19 atoms): 35 to 1,154 s each on 16 vCPUs (AMD EPYC).", "convergence of saddles, with the descents to their ends, by B3LYP-D4 in C-PCM water, in PySCF, 14 runs (19 atoms): 202 to 1,813 s each on 8 vCPUs (AMD EPYC).", "relaxation of the lowest candidates by B3LYP-D4 in C-PCM water, in PySCF, 5 runs (19 atoms): 204 to 381 s each on 8 vCPUs (AMD EPYC, Intel Xeon).", "search by a learned potential (OrbMol-v2) plus a model of solvation, 2 runs (19 atoms): 193 to 275 s each on 32 vCPUs (AMD EPYC).", "vibrations by B3LYP-D4 in C-PCM water, in PySCF, 15 runs (13 to 19 atoms): 110 to 558 s each on 16 vCPUs (AMD EPYC, Intel Xeon).", "def2-TZVPD single points in PySCF, in four functionals in SMD water, and in ωB97M-V also in C-PCM and a vacuum, 26 runs (3 to 19 atoms): 18 to 742 s each on 4 vCPUs (AMD EPYC, Intel Xeon).", "relaxation of the lowest candidates by B3LYP-D4 in C-PCM water, in PySCF, 5 runs (3 to 14 atoms): 17 to 191 s each on 4 vCPUs (AMD EPYC).", "search by a learned potential (OrbMol-v2) plus a model of solvation, 3 runs (3 to 6 atoms): 10 to 418 s each on 4 vCPUs (AMD EPYC).", "vibrations by B3LYP-D4 in C-PCM water, in PySCF, 3 runs (3 to 6 atoms): 7 to 28 s each on 4 vCPUs (AMD EPYC)."]}